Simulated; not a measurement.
{"material": "amorphous Si₃N₄", "defect": "electrons trapped by the film itself, singly and as a closed-shell pair", "method": "These results are calculated by density functional theory, in the hybrid HSE06 unless a key names another functional. The film is modelled by 6 periodic cells, with no surface, which were chosen from 32 for a low energy, a wide gap and few dangling bonds. First learned NEP potentials quenched them from the melt at about 20 K/ps and a chosen density, with springs against gas molecules, and the learned PET-MAD-S 1.6 annealed those. r²SCAN then aged each by keeping whichever of over 100 local disturbances lowered it, and r²SCAN+rVV10 relaxed it to zero stress. Plain r²SCAN then relaxed its atoms once more. Each site is one cell, with the deepest trap that was found in it at each charge. A pair can lie elsewhere than a single carrier, or switch several bonds, so U needn't be one trap's. Our plane-wave PAW DFT code relaxed each charge at fixed volume and spin, first in r²SCAN (500 eV) from distorted starts and from the neighbouring charges' structures, and then in HSE06 (450 eV) from the best of those, at Γ. Spin–orbit coupling and zero-point motion are left out. Charged cells have Kumagai and Oba's correction, and vertical levels that of Gake et al., both in our own code, with the film's dielectric constants from perturbation theory in r²SCAN, at Γ in one to three of its cells.", "known_error": "In our tests, mostly on vacancies, H and main-group guests in oxides and nitrides, a site's thermodynamic level in HSE06 moved by 0.05 eV in VASP at the same structures (root mean square), by 0.2 in a cell four times as large, and by 0.2 with 60% more starts, which moved a mean of six sites by 0.1. Most hardly moved, and a few by 1 eV or more. Those starts moved HSE06's vertical levels by 0.4 eV, and formation energies in both HSE06 and r²SCAN by 0.2, apart from two sites in Si₃N₄. Where we compared them, HSE06's gaps of such cells lay from about 1.5 eV under measured ones (SiO₂ and AlN) to about 1 over (Nb₂O₅), so whether a level near an edge is in a real film's gap isn't settled.", "check_against_measurements": "We found no measured level of an identified defect in an amorphous nitride. In HSE06, eleven vertical levels in amorphous oxides were 0.9 eV from measured absorption, photoemission and detrapping energies (root mean square), which misses our bar of 0.6, though an absorption also has the attraction that these leave out. The error in a change was 1.2 eV, against 2.1 for predicting none. HSE06's thermodynamic levels in two silicate glasses failed against redox potentials in melts: under 80% of pairs were in order, and changes were worse than predicting none. A melt compensates each charge and these cells don't, and the errors follow the defect's charge, by about 1 eV for each unit.", "definitions": "A level is the Fermi level at which two relaxed charges are equal in energy, whatever barrier lies between them. A vertical level keeps the atoms of its first charge, and has no attraction between electron and hole. Each method's edges are its own highest filled and lowest empty levels of the same cell with nothing added. They can be tail states, and they and the film's own traps can lie on the miscoordinated atoms that a fast quench leaves. U is the level at which a charge gains an electron less that at which it loses one. A carrier counts as spread if under about half of it lies in a sphere of 15 atoms' volume. So small a cell can't hold a shallow, hydrogen-like state. A state with no unpaired electron is spin-restricted. Each method has its own state of each charge, which is the lowest that it found, except that one with a spread carrier has to be 0.7 eV lower to count. Charges that weren't tried can be lower, as the film itself can trap further carriers. A bond is any contact within 0.45 Å of the covalent radii's sum that no third atom bridges at over 80°. An atom's spin or share is that in its Voronoi cell.", "charges_tried": ["0", "−1", "−2"], "site": "3 of 6", "the_host_cells_atoms_by_number_of_bonds_in_r2scan": {"N": {"2": 2, "3": 58, "4": 4}, "Si": {"4": 46, "5": 2}}, "structure_before_relaxing_made_from_the_r2scan_host": {"lattice_angstrom": [[10.363, -0.041, -0.136], [-0.044, 10.863, -0.003], [-0.137, -0.004, 10.615]], "positions_angstrom": {"N1": [3.04, 2.51, 8.43], "N2": [-0.09, 9.05, 1.24], "N3": [1.96, 9.87, 6.26], "N4": [-0.07, 11.38, 4.75], "N5": [0.28, 3.41, 8.57], "N6": [6.81, 1.57, 6.49], "N7": [0.49, 6.35, 8.91], "N8": [5.92, 7.85, 3.99], "N9": [4.31, 0.57, 6.84], "N10": [3.05, 3.86, 4.14], "N11": [4.93, 1.54, 4.39], "N12": [10.06, 4.34, 0.41], "N13": [9.51, 6.53, 1.94], "N14": [2.11, 1.58, 4.83], "N15": [7.26, 5.48, 0.38], "N16": [8.99, 7.84, 4.51], "N17": [4.69, 0.67, 9.92], "N18": [4.78, 9.0, 10.05], "N19": [0.64, 0.8, 7.42], "N20": [9.69, 5.72, 6.24], "N21": [2.15, 7.24, 5.91], "N22": [6.83, 2.34, 9.8], "N23": [4.6, 6.34, 0.4], "N24": [0.63, 3.12, 2.92], "N25": [9.13, 1.8, 0.97], "N26": [2.05, 4.66, 6.71], "N27": [8.69, 7.51, 9.84], "N28": [7.23, 5.23, 6.66], "N29": [8.1, 3.93, 2.38], "N30": [4.66, 8.51, 6.81], "N31": [4.69, 3.41, 6.43], "N32": [3.4, 6.92, 8.5], "N33": [0.88, 5.75, 4.14], "N34": [4.54, 5.79, 5.53], "N35": [4.69, 3.61, 0.44], "N36": [1.81, 2.39, 0.62], "N37": [10.05, 8.76, 7.19], "N38": [7.55, 8.2, 1.79], "N39": [2.55, 10.18, 0.77], "N40": [6.65, 3.65, 4.76], "N41": [8.69, -0.62, 2.88], "N42": [6.31, 1.79, 1.8], "N43": [3.6, 1.41, 2.37], "N44": [8.1, 1.71, 3.92], "N45": [7.56, 7.81, 6.54], "N46": [8.73, 0.95, 8.56], "N47": [0.87, 8.62, 3.64], "N48": [9.04, 2.95, 6.47], "N49": [3.75, 7.38, 2.89], "N50": [0.96, 0.48, 2.42], "N51": [7.62, 5.99, 4.08], "N52": [3.59, 9.48, 4.52], "N53": [2.67, 10.45, 8.66], "N54": [5.63, 10.14, 2.57], "N55": [8.56, 5.0, 8.76], "N56": [6.17, 7.05, 8.76], "N57": [2.23, 7.42, 0.35], "N58": [7.39, 10.55, 0.2], "N59": [5.56, 5.2, 2.7], "N60": [2.22, 4.71, 9.71], "N61": [8.18, 10.38, 5.86], "N62": [0.71, 9.08, 9.41], "N63": [2.53, 4.99, 1.76], "N64": [6.62, 9.94, 8.14], "Si65": [9.86, 1.98, 7.73], "Si66": [3.51, 10.14, 10.1], "Si67": [7.54, 6.21, 9.46], "Si68": [3.42, 2.16, 3.93], "Si69": [7.61, 0.29, 7.33], "Si70": [-0.07, 7.1, 3.56], "Si71": [3.61, 1.02, 8.36], "Si72": [1.25, 0.56, 5.87], "Si73": [4.93, 6.43, 3.76], "Si74": [6.28, 8.32, 7.52], "Si75": [5.98, 10.22, 9.72], "Si76": [1.0, 5.84, 5.91], "Si77": [5.22, 0.94, 2.8], "Si78": [3.81, 9.92, 6.21], "Si79": [7.52, 7.58, 3.44], "Si80": [2.05, 8.69, 4.9], "Si81": [8.7, 0.21, 4.36], "Si82": [7.75, 2.52, 5.39], "Si83": [1.98, 3.71, 8.28], "Si84": [2.07, 6.41, 9.5], "Si85": [8.74, 4.54, 7.14], "Si86": [10.15, 4.77, 9.37], "Si87": [2.92, 3.82, 0.46], "Si88": [9.01, 7.86, 0.9], "Si89": [2.27, 0.89, 1.43], "Si90": [0.0, 9.91, 2.71], "Si91": [6.99, 4.6, 3.44], "Si92": [5.61, 5.08, 0.93], "Si93": [0.8, 1.6, 3.7], "Si94": [5.21, 1.77, 6.05], "Si95": [1.71, 4.5, 3.22], "Si96": [7.26, 9.9, 1.81], "Si97": [1.07, 9.98, 7.97], "Si98": [3.63, 7.11, 6.8], "Si99": [0.2, 2.86, 1.2], "Si100": [5.88, 4.57, 6.0], "Si101": [3.42, 4.32, 5.73], "Si102": [7.94, 2.22, 2.23], "Si103": [5.66, 2.2, 0.15], "Si104": [3.22, 6.58, 1.46], "Si105": [8.75, 5.05, 1.27], "Si106": [8.83, 8.81, 6.04], "Si107": [4.71, 7.31, 9.63], "Si108": [1.38, 8.93, 0.37], "Si109": [10.0, 7.84, 8.69], "Si110": [8.15, 6.4, 5.68], "Si111": [8.03, 1.26, 10.16], "Si112": [4.7, 8.87, 3.36]}}, "gap_in_hse06_ev": 4.19, "gap_in_r2scan_ev": 3.3, "levels": [{"charges": "0/−1", "above_valence_edge_in_hse06_ev": 3.07, "below_conduction_edge_in_hse06_ev": 1.12, "above_valence_edge_in_r2scan_ev": 2.39}, {"charges": "−1/−2", "above_valence_edge_in_hse06_ev": 2.82, "below_conduction_edge_in_hse06_ev": 1.37, "above_valence_edge_in_r2scan_ev": 2.27}, {"charges": "0/−2", "above_valence_edge_in_hse06_ev": 2.94, "below_conduction_edge_in_hse06_ev": 1.24, "above_valence_edge_in_r2scan_ev": 2.33}], "vertical_levels": [{"from_charge": "−1", "to_charge": "0", "above_valence_edge_in_hse06_ev": 1.58, "below_conduction_edge_in_hse06_ev": 2.6}, {"from_charge": "−1", "to_charge": "−2", "above_valence_edge_in_hse06_ev": 4.67, "below_conduction_edge_in_hse06_ev": -0.49, "notes_on_hse06": ["Here it lies within the conduction band."]}, {"from_charge": "−2", "to_charge": "−1", "above_valence_edge_in_hse06_ev": 1.05, "below_conduction_edge_in_hse06_ev": 3.13}], "u_by_charge_in_hse06_ev": {"−1": -0.24}, "states_in_hse06": [{"charge": "0", "unpaired_electrons": 0, "lowest_of_the_charges_tried_at_fermi_levels": "below 2.94 eV", "unpaired_electrons_tried_in_either_method": [0], "starts": {"HSE06": 1, "r²SCAN": 4}, "largest_force_ev_per_angstrom": 0.02}, {"charge": "−1", "unpaired_electrons": 1, "carriers": "bound", "correction_included_in_hse06_ev": 0.22, "atoms_with_most_spin": [{"atom": "Si98", "spin": 0.54, "bonds": "N at 1.73, N at 1.78, N at 1.79 Å"}, {"atom": "N34", "spin": 0.12, "bonds": "Si at 1.72, Si at 1.75, Si at 1.79 Å"}], "other_minima": [{"uncorrected_energy_over_this_in_hse06_ev": 0.28, "unpaired_electrons": 1}, {"uncorrected_energy_over_this_in_hse06_ev": 0.63, "unpaired_electrons": 1}, {"uncorrected_energy_over_this_in_hse06_ev": 0.75, "unpaired_electrons": 1}, {"uncorrected_energy_over_this_in_hse06_ev": 0.8, "unpaired_electrons": 1}], "unpaired_electrons_tried_in_either_method": [1], "starts": {"HSE06": 6, "r²SCAN": 13}, "largest_force_ev_per_angstrom": 0.033, "relaxed_positions_of_atoms_that_moved_over_0.15_angstrom": {"N32": [3.24, 7.21, 8.72], "N34": [4.69, 5.63, 5.22], "N57": [2.12, 7.4, 0.5], "Si98": [3.55, 7.11, 7.03]}}, {"charge": "−2", "unpaired_electrons": 0, "carriers": "bound", "lowest_of_the_charges_tried_at_fermi_levels": "above 2.94 eV", "correction_included_in_hse06_ev": 0.76, "shortest_new_or_shortened_unbridged_contacts_between_the_films_cations": ["Si68–Si93 at 2.22 Å"], "trapped_pairs": [{"what": "a pair of electrons", "mainly_on": [{"atom": "N14", "share": 0.2, "bonds": "Si at 1.65, Si at 1.70, Si at 1.94 Å"}, {"atom": "Si93", "share": 0.17, "bonds": "N at 1.72, N at 1.73, N at 1.75, Si at 2.22 Å"}, {"atom": "Si68", "share": 0.14, "bonds": "N at 1.77, N at 1.82, N at 1.89, N at 1.94, Si at 2.22 Å"}]}], "unpaired_electrons_tried_in_either_method": [0], "starts": {"HSE06": 1, "r²SCAN": 22}, "largest_force_ev_per_angstrom": 0.028, "relaxed_positions_of_atoms_that_moved_over_0.15_angstrom": {"N4": [0.17, 11.61, 4.73], "N9": [4.44, 0.49, 6.93], "N11": [4.76, 1.44, 4.36], "N14": [2.48, 1.9, 5.72], "N24": [0.51, 3.22, 2.87], "N34": [4.66, 5.94, 5.51], "N43": [3.67, 1.36, 2.21], "N50": [0.91, 0.47, 2.26], "N61": [8.36, 10.44, 5.85], "Si68": [3.14, 2.0, 3.9], "Si72": [1.34, 0.75, 6.02], "Si81": [8.91, 0.31, 4.37], "Si93": [0.99, 1.67, 3.5], "Si98": [3.7, 7.0, 6.7], "Si100": [5.71, 4.59, 5.94], "Si101": [2.98, 3.52, 5.89]}}]}